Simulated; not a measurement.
{"formula": "Y2ScIr4Ga3", "space_group": "P-4m2", "property": "optical response and colour of a metal", "method": {"name": "r²SCAN", "program": "dft", "known_error": "In our tests on 21 metals, its reflectance near 633 nm missed the measured one by 4 percentage points in the median, but by 19 to 28 in copper, TiN and AuAl₂, and in an earlier test by 38 in VN."}, "notes": ["The spectrum is that of independent particles, without local fields or spin–orbit coupling. The free electrons' damping isn't calculated, but taken as 0.1 eV. The transitions between bands are smeared by 0.1 eV, and their lifetimes, which would smooth peaks and dips, are left out.", "A reflectance is a flat surface's at normal incidence, and the colour is that of its mirror reflection in daylight. They and ε are means over polarisations. The film is free-standing and has that mean ε, and the sunlight is AM1.5G. The sphere is far smaller than the wavelength, and a value for a range is a mean over photon energy.", "The lowest plasmon is taken as the first energy at which ε₁ rises through zero with an ε₂ under 2, or under 5 if that zero is sharp. The strongest peak of energy loss can lie far higher. Over 8 eV ε₁ often grazes zero, so the plasmon can be many eV wide, and another zero could have counted. Its energy hasn't been tested against measurement."], "structure": {"cell": {"a": 4.137, "c": 10.84}, "sites": [["Y", "2g", 0, 0.5, 0.2756], ["Sc", "1a", 0, 0, 0], ["Ir", "1c", 0.5, 0.5, 0.5], ["Ir", "1d", 0, 0, 0.5], ["Ir", "2g", 0, 0.5, 0.8512], ["Ga", "1b", 0.5, 0.5, 0], ["Ga", "2g", 0, 0.5, 0.6238]], "relaxed_in": "r²SCAN", "starting_structure": "a calculated one from the Alexandria database"}, "values": {"unscreened_plasma_energy_of_free_electrons_eV": 3.59, "least_unscreened_plasma_energy_over_polarisations_eV": 3.21, "polarisation_of_plasmon_and_onset": "across c", "lowest_plasmon_eV": 14.56, "interband_onset_eV": null, "reflectance_percent": {"450 nm": 51, "550 nm": 48, "633 nm": 50, "650 nm": 50}, "permittivity_at_633_nm": {"ε1": 3.9, "ε2": 19}, "interband_ε2": {"0.5 eV": 56, "0.75 eV": 30, "1 eV": 21, "1.25 eV": 20, "1.5 eV": 20, "2 eV": 19, "3 eV": 15, "5 eV": 8.4}, "colour_CIELAB": {"L*": 75, "a*": 2, "b*": -2, "C*": 2}, "sunlight_absorbed_by_an_opaque_piece_percent": 47, "daylight_through_a_10_nm_film_percent": 25, "width_of_hyperbolic_range_eV": 0.0, "absorption_of_a_small_sphere_in_water_um2_per_um3": {"400 to 700 nm": 14, "700 to 1350 nm": 5.9}, "mean_interband_ε2_from_800_to_2500_nm": 26}, "ground_state": {"method": "r²SCAN", "program": "dft", "energy_above_hull_meV_per_atom": 70, "magnetic_order": "none"}, "notes_on_the_results": {"notes": ["The free electrons' plasma energy is 3.59 eV (3.8 across c and 3.2 along c). The plasmon is given for light polarised across c, where the crystal conducts best. That polarisation's ε₁ first rises through zero at 0.91 eV, but with an ε₂ of 20 that is too damped to count as a plasmon. The lowest zero that is sharp, or has little loss, is the plasmon at 14.56 eV.", "For light polarised across c, the ε₂ of the transitions between bands is already over 1 at 0.3 eV, the lowest energy that is looked at, so no onset is given. A clear window, in which it stays under 1 just above the plasmon, is looked for only where the plasmon lies under 5 eV.", "At 633 nm, depending on the polarisation, it reflects 51% across c and 48% along c, a contrast of 3 points.", "The absorption of a small sphere of it in water has no strong, clear peak between 0.5 and 5 eV, but rises to 58 μm² per μm³ by 5 eV. The sphere's plasmon needs ε₁ near −3.5 and a small ε₂.", "From 0.91 eV to 1.70 eV, ε₁ is negative for one polarisation and positive for another, and that is the widest of several such stretches. But to count as hyperbolic it has to be larger in size than ε₂ in both, and no such range is 0.05 eV wide. Within that stretch it comes nearest at 1.44 eV, where ε is 9.6 + 19i across c and −3.5 + 23i along c."]}, "run_times": {"this_property": ["r²SCAN single point with independent-particle optics (10 atoms, 324 k-points, 162-point k-mesh for the optics, 164 bands, k·p interpolation between the k-points): 2.1 min on 4 vCPUs (AMD EPYC)."]}}